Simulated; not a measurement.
{"formula": "RuRh3Ga4", "space_group": "P4/mmm", "property": "Bader charges", "method": {"name": "r²SCAN, with Bader's analysis of the density", "program": "our DFT code", "known_error": "In our tests on over 100 crystals, our DFT code's and VASP's mean charges of an element differed by 0.01 e in the median, and by about 0.3 e at most, in perchlorates, where our DFT code's match a calculation with all the electrons."}, "notes": ["A Bader charge is not an oxidation state: in a salt it's usually smaller, and in an alloy it also counts how the atoms share the space.", "Our own script averages the atoms' charges, and gives any maximum of the density on a bond between two like atoms of a non-metal or metalloid to those atoms.", "Electrons between the atoms, as in an electride, count as an atom's unless the density has a maximum there."], "values": {"mean_charges_e": {"Ru": -0.6, "Rh": -0.68, "Ga": 0.66}, "mean_basin_volumes_Å3": {"Ru": 16.2, "Rh": 16.2, "Ga": 10.7}}, "structure": {"cell": {"a": 4.239, "c": 5.999}, "sites": [["Ru", "1a", 0, 0, 0], ["Rh", "1b", 0, 0, 0.5], ["Rh", "1c", 0.5, 0.5, 0], ["Rh", "1d", 0.5, 0.5, 0.5], ["Ga", "4i", 0, 0.5, 0.247]], "relaxed_in": "r²SCAN", "starting_structure": "a calculated one from the Alexandria database"}, "ground_state": {"method": "r²SCAN", "program": "our DFT code", "energy_above_hull_meV_per_atom": 0, "magnetic_order": "none"}, "run_times": {"this_property": ["Our DFT code, r²SCAN single point with Bader charges (8 atoms, 810 k-points): 22 s on 4 vCPUs (AMD EPYC)."]}}